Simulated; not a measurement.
{"formula": "AlOCl", "space_group": "Pmmn", "property": "lattice thermal conductivity", "of": {"temperature_K": 600}, "method": {"name": "the phonons' Boltzmann equation with three-phonon, four-phonon and isotope scattering, and wave-like tunnelling between branches, on forces from r²SCAN+rVV10", "program": "The DFT code, phono3py 4.13 and FourPhonon 1.3, with our own scripts for the force constants", "known_error": "In our test of r²SCAN+rVV10 near 300 K on 14 crystals of layers or chains, and none of molecules, it was typically a factor of 1.4 from the measured value, and mostly too high."}, "notes": ["The crystal is taken as perfectly ordered, and any mixing of its elements on one kind of site, as in a solid solution, would usually lower the conductivity, and greatly if their masses differ widely.", "The conductivity is a mean over directions, for the perfect lattice as it is at 0 K, whether or not that survives to this temperature.", "The force constants were fitted to the forces in 156 randomly displaced supercells, with Born charges found by perturbation theory with r²SCAN.", "Across weak bonds the value is the least sure: in three layered crystals, other random supercells moved it by 11 to 24%, and the ratio of the best direction to the worst by up to 37%.", "The strongest bonds set the cubic forces' share, which says little of a loosely held atom.", "The carriers' medians are weighted by the heat that each mode carries, and that of the free path needn't be the product of the other two. These medians follow whichever modes still carry the heat, so more scattering can raise them.", "The carriers' speed along a direction is only its part that way, and the figures that name no direction are of the mean.", "Branches are counted from the lowest at each wavevector.", "The phonons' mesh has 1,995 wavevectors, and a listed mode's share of the heat is that of all its equivalent wavevectors together. The modes nearest Γ also stand for the longer waves that the mesh misses, so their shares, and those of the lowest frequencies, depend on the mesh.", "Tunnelling between branches is in the conductivity, and is left out of the shares of the heat and of the medians.", "Wavevectors q are in the reciprocal axes of the conventional cell.", "The remaining notes are on the crystal's structure and ground state.", "The gap in r²SCAN+rVV10 is typically 20 to 30% too narrow, by our tests."], "caution": "Some of these results are doubtful; see the notes after them.", "values": {"conductivity_W_per_m_K": 9.4, "conductivity_by_axis_W_per_m_K": {"a": 14, "b": 12, "c": 1.8}, "isotopically_pure_conductivity_W_per_m_K": 9.5, "conductivity_in_100_nm_grains_W_per_m_K": 6.1, "conductivity_by_axis_within_one_100_nm_grain_W_per_m_K": {"a": 9.0, "b": 8.3, "c": 0.87}, "frequency_below_which_heat_is_carried_in_100_nm_grains_cm-1": {"50%": 120, "90%": 422}, "percent_of_heat_by_the_lowest_three_branches_in_100_nm_grains": 61, "lattice_thermal_diffusivity_mm2_per_s": 3.6, "isochoric_heat_capacity_MJ_per_m3_K": 2.59, "heat_carriers": {"median_free_path_nm": 36, "median_speed_km_per_s": 4.5, "median_lifetime_ps": 9.1, "percent_of_heat_capacity_that_carries_half_the_heat": 0.8}, "heat_carriers_along_the_best_direction": {"median_speed_km_per_s": 4.5, "median_lifetime_ps": 8.9, "percent_of_heat_capacity_that_carries_half_the_heat": 0.37}, "heat_carriers_along_the_worst_direction": {"median_speed_km_per_s": 2.8, "median_lifetime_ps": 60, "percent_of_heat_capacity_that_carries_half_the_heat": 0.04}, "frequency_below_which_heat_is_carried_cm-1": {"50%": 75, "90%": 345}, "percent_of_heat_by_frequency_cm-1": {"0 to 50": 32, "50 to 100": 29, "100 to 150": 12, "150 to 200": 8, "200 to 250": 5, "250 to 300": 2, "300 to 350": 2, "350 to 400": 2, "400 to 450": 2, "450 to 500": 2, "over 500": 4}, "percent_of_heat_by_branch": {"1": 20, "2": 27, "3": 28, "4": 5, "5": 4, "6": 2, "7 to 18": 14}, "modes_that_carry_the_most_heat": [{"branch": 2, "at": "q = (1/19, 0, 0)", "equivalent_wavevectors": 2, "frequency_cm-1": 32, "speed_km_per_s": 5.6, "lifetime_ps": 180, "percent_of_heat": 4.9}, {"branch": 2, "at": "q = (1/19, 0, 1/7)", "equivalent_wavevectors": 4, "frequency_cm-1": 35, "speed_km_per_s": 5.2, "lifetime_ps": 89, "percent_of_heat": 4.0}, {"branch": 2, "at": "q = (0, 1/15, 0)", "equivalent_wavevectors": 2, "frequency_cm-1": 36, "speed_km_per_s": 5.6, "lifetime_ps": 100, "percent_of_heat": 3.3}, {"branch": 2, "at": "q = (0, 1/15, 1/7)", "equivalent_wavevectors": 4, "frequency_cm-1": 38, "speed_km_per_s": 5.3, "lifetime_ps": 60, "percent_of_heat": 2.9}, {"branch": 3, "at": "q = (1/19, 0, 1/7)", "equivalent_wavevectors": 4, "frequency_cm-1": 51, "speed_km_per_s": 8.1, "lifetime_ps": 24, "percent_of_heat": 2.5}, {"branch": 3, "at": "q = (1/19, 1/15, 1/7)", "equivalent_wavevectors": 8, "frequency_cm-1": 75, "speed_km_per_s": 7.8, "lifetime_ps": 13, "percent_of_heat": 2.4}, {"branch": 3, "at": "q = (0, 0, 1/7)", "equivalent_wavevectors": 2, "frequency_cm-1": 25, "speed_km_per_s": 3.9, "lifetime_ps": 120, "percent_of_heat": 1.9}, {"branch": 3, "at": "q = (1/19, 0, 0)", "equivalent_wavevectors": 2, "frequency_cm-1": 48, "speed_km_per_s": 8.6, "lifetime_ps": 29, "percent_of_heat": 1.9}], "heat_capacity_weighted_anharmonic_linewidth_percent_of_frequency": 4.2, "cubic_forces_at_classical_thermal_displacements_percent_of_harmonic": 17, "four_phonon_percent_of_heat_carrying_phonons_scattering": 11, "tunnelling_percent_of_conductivity": 4}, "structure": {"origin_choice": 2, "cell": {"a": 3.142, "b": 3.612, "c": 7.787}, "sites": [["Al", "2a", 0.25, 0.25, 0.1056], ["O", "2b", 0.25, 0.75, 0.0496], ["Cl", "2b", 0.25, 0.75, 0.6797]], "relaxed_in": "r²SCAN+rVV10", "starting_structure": "a calculated one from the Materials Project"}, "ground_state": {"method": "r²SCAN+rVV10", "program": "dft", "energy_above_hull_meV_per_atom": 5, "magnetic_order": "none"}, "notes_on_the_results": {"notes": ["The conductivity would be 13% higher without four-phonon scattering, and 1% lower in the relaxation-time approximation.", "Our own correction for the longest sound waves, which phono3py's mesh samples poorly, gives 12% of the conductivity.", "The grains' walls are taken to scatter every phonon. The conductivity in grains includes 0.39 W/(m K) of tunnelling, which was calculated again with the walls' scattering added to the modes' widths. The values by axis within one grain include tunnelling.", "Tunnelling isn't calculated again for the mean values without four-phonon scattering and with one isotope of each element, but is held at 0.39 W/(m K).", "By the fitted force constants, the lowest optical mode at Γ is 126 cm⁻¹, moving the atoms mostly along b, with 99% of its kinetic energy on Cl; and the lowest mode of the waves that double the cell, at q = (0, 0, 1/2), is 31 cm⁻¹, moving the atoms mostly along a, with 42% of its kinetic energy on Cl, 38% on Al and 20% on O. Under 40 cm⁻¹ the fit can be off by tens of cm⁻¹, and can hide a weak instability. A mode can be low because its atoms are heavy, so these shares needn't show which atom is held most loosely.", "At 600 K its phonons are strongly damped. Heat then also shifts their frequencies, which is left out, and can change the value by a third or more.", "A separate calculation of its harmonic spectrum, by frozen waves, found no imaginary mode at its own wavevectors.", "The remaining notes are on the crystal's structure and ground state.", "An estimate puts this formula's other structure higher. It rests on a stored DFT result in the DFT code's r²SCAN, shifted by a fit to the scale of the DFT code's r²SCAN+rVV10. Only the shift depends on a structure that a learned potential relaxed."]}, "run_times": {"this_property": ["Drawing of randomly displaced supercells: 2 s on 4 vCPUs (AMD EPYC).", "r²SCAN+rVV10 single point, 156 runs: from 4 s (18 atoms, 12 k-points) to 14 s (30 atoms, 12 k-points) on 4 vCPUs (AMD EPYC), summing to 17 min.", "r²SCAN+rVV10 single point, 4 runs (30 atoms): from 4 s to 7 s (both of those: 18 k-points) on 16 vCPUs (AMD EPYC), summing to 23 s.", "r²SCAN DFPT permittivity and Born charges with their ground state (6 atoms, 100 k-points, further k-points of its own for the field's response): 13 s on 4 vCPUs (AMD EPYC).", "phono3py and FourPhonon, phonon Boltzmann transport with three-phonon scattering and randomly sampled four-phonon processes, after a fit of force constants to given forces (6 atoms, 1,995 three-phonon q-points): 3.9 min on 16 vCPUs (AMD EPYC).", "Together these used 2.3 vCPU-hours."]}}